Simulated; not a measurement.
{"film": "amorphous In–Ga–Zn oxide (In:Ga:Zn = 2:1:2)", "defect": "one added H", "method": "Plane-wave PAW DFT in VASP 6.6.1, with the potentials In_d, Ga_d_GW, Zn, O and H, at 450 eV, in a periodic amorphous cell of about 72 metal atoms, made self-consistent at the one k-point (¼, ¼, ¼). Each run begins with a rough one in PBEsol, which in a charged cell gives a BRMIX warning, as it starts from neutral atoms. Every run is a single point at a structure that r²SCAN relaxed in our DFT code, in a cell that a learned potential had quenched. A defect's structure is a minimum from a search about one site. It needn't be the lowest there, nor its charge the stable one. The cell has one defect for about 100 O, and a uniform background cancels any charge. Its O are matched to the perfect film's by the least movement, which also names any vacant site, and a distance from the defect is from the nearest of that site and its H. r²SCAN and LAK are meta-GGAs, and HSE06 is a screened hybrid. A quadrupole coupling, as NMR sees it, is C_Q = eQV_zz/h, where V_zz is the largest principal value in size of the electric field gradient at the nucleus, with the atoms at rest and no spin. η is that tensor's asymmetry, from 0 to 1, and near 1 the sign of C_Q means little. Q is 2.85783 for ²H, −25.58 for ¹⁷O, 772 for ¹¹⁵In, 107 for ⁷¹Ga and 122 for ⁶⁷Zn, in mb (Pyykkö, Mol. Phys. 116, 1328, 2018), the last good to 8%. The cores are frozen, so their polarisation is left out. The atoms described are any H, any hydroxyl's O, the nearest metal to any H on metal and, where electrons are trapped, the nearby metal or pair of metals whose spheres gain most s electrons in r²SCAN. Beside an H, those must also match the metals that hold the electrons in our DFT code. If that leaves no O or no metal, the most changed one is added, which is that within 4 Å whose 1s level the defect moves most, up or down. In, Ga and Zn count as bonded to O within 2.65, 2.35 and 2.5 Å, and to H within 2.45, 2.2 and 2.25, and H to O within 1.3.", "film's_making": "The film is modelled by 7 cubic, periodic and stoichiometric cells of 161 atoms, with no surface and no hydrogen of their own. A learned potential cooled each from a melt, at 10 K/ps from 1,900 to 700 K, at no pressure. 1 more of this film's cells was dropped for beginning to crystallise. r²SCAN relaxed the cells to zero pressure, though a cube keeps a shear stress of about 1 GPa, and aged them: it put a vacancy (neutral, and +2) or a proton at each O, or a hydride beside each metal atom, relaxed, undid that and relaxed again, and kept any form that was over 0.04 eV lower with no O–O or metal–metal bond. A wider search can still find lower ones. A sputtered or ALD film isn't made so, and its structure may differ.", "known_errors": "Against PySCF's r²SCAN with all electrons in 11 small molecules, the gradients at In, Ga and Zn were on average 10 to 12% too small with the usual potentials, and 2 to 4% with semicore ones, which free the next s and p shells. With either they were about 4% too small at O, and 3% too large at H. In four cells of amorphous InGaZnO₄, semicore potentials raised In's by 10%, Ga's by 9% and Zn's by 4%. No value here is corrected for that. In five defects' cells with the usual potentials, a cutoff of 600 eV or four k-points moved an element's in r²SCAN by under 1% on average. No larger cell was tried, and no second code has repeated a film.", "lab_check": "Against seven measured couplings of Zn, Ga and O in crystalline oxides and hydroxides, r²SCAN's median miss was 20%, which misses our bar of 15%, LAK's 20% and HSE06's 18%. r²SCAN's were 20 to 26% too small at three Ga, 43% at the one Zn, and up to 17% too large at three O. With semicore potentials, which we tried afterwards, its median miss was 18%. We found none at In or H, or in a film.", "series": "Quadrupole couplings: added H atoms in amorphous In–Ga–Zn oxide (In:Ga:Zn = 2:1:2)", "cell": {"name": "cell 2, site 87", "atoms_with_no_defect": "In28 Ga14 Zn28 O91", "side_Å": 12.71, "film's_density_g/cm³": 6.03}, "charge": "−1", "hydrogen_is": "a hydroxyl", "atoms_within_4_Å_of_the_defect_or_described_below,_by_their_numbers_in_this_cell,_xyz_in_Å": "H 161: 0.00 0.00 0.00; O 122: -0.66 -0.71 -0.30; O 82: 0.78 0.85 1.09; Zn 42: 0.36 -2.35 0.35; In 16: -2.42 0.42 0.60; Zn 67: -1.25 -1.32 -2.02; Zn 53: 2.57 -0.09 0.93; O 81: 1.51 -1.60 1.72; In 21: 0.01 -0.10 2.87; Zn 46: 0.18 2.70 1.03; O 72: -1.85 -0.94 2.12; O 149: -2.30 1.63 -1.12; O 111: -1.76 2.41 1.34; Zn 65: -0.73 2.59 -1.91; O 76: 0.82 3.35 -0.74; O 141: -0.27 -0.92 -3.57; O 96: 1.33 -3.49 -0.78; Zn 57: 1.30 0.21 -3.60; O 121: 0.11 1.80 -3.42; O 71: -0.98 -3.65 1.06; O 80: 3.82 -0.86 -0.31; In 1: 3.39 -0.01 -2.18", "about_this_form": ["Its H is bonded as at charge +1, and metals nearby trap the two further electrons. Except in Ga-rich films with no In, such forms nearly always lie over their site's form at +1 in HSE06, even with the Fermi level at the conduction edge.", "The film doesn't go back once this defect is undone, so its changes include a lasting rearrangement."], "nuclei": [{"nucleus": "²H of atom 161", "is": "a hydroxyl's H", "neighbours_(and_how_many_O_each_metal_has)": "nearest O at 1.017 and 1.59 Å; its O has Zn at 1.91 Å (4 O), Zn at 2.03 Å (4 O), In at 2.28 Å (6 O)", "C_Q_MHz": {"r²SCAN": 0.16, "LAK": 0.156, "HSE06": 0.16}, "η": {"r²SCAN": 0.12, "LAK": 0.13, "HSE06": 0.12}}, {"nucleus": "¹⁷O of atom 122", "is": "a hydroxyl's O", "neighbours_(and_how_many_O_each_metal_has)": "Zn at 1.91 Å (4 O), Zn at 2.03 Å (4 O), In at 2.28 Å (6 O); H at 1.017 Å", "from_the_defect_Å": 1.02, "in_the_perfect_film": "Zn at 1.96 Å (4 O), Zn at 1.96 Å (4 O), Zn at 2.13 Å (4 O), In at 2.13 Å (6 O)", "moved_from_there_Å": 0.38, "in_the_perfect_film_in_r²SCAN": {"C_Q_MHz": 1.48, "η": 0.82}, "C_Q_MHz": {"r²SCAN": -4.5, "LAK": -4.69, "HSE06": -4.52}, "η": {"r²SCAN": 0.86, "LAK": 0.77, "HSE06": 0.89}}, {"nucleus": "¹¹⁵In of atom 1", "is": "a metal with a share of the trapped electrons", "neighbours": "O at 2.10, 2.14 and 2.14 Å; nearest metal Zn at 2.54 Å", "from_the_defect_Å": 4.03, "in_the_perfect_film": "O at 2.02, 2.05, 2.08 and 2.17 Å; nearest metal Zn at 3.09 Å", "moved_from_there_Å": 0.89, "s_electrons_gained_in_r²SCAN": 0.13, "in_the_perfect_film_in_r²SCAN": {"C_Q_MHz": 347, "η": 0.33}, "C_Q_MHz": {"r²SCAN": -280, "LAK": -287, "HSE06": -302}, "η": {"r²SCAN": 0.5, "LAK": 0.47, "HSE06": 0.48}}, {"nucleus": "⁶⁷Zn of atom 57", "is": "a metal with a share of the trapped electrons", "neighbours": "O at 1.94, 1.99 and 2.17 Å; nearest metal In at 2.54 Å", "from_the_defect_Å": 3.84, "in_the_perfect_film": "O at 1.87, 1.94, 2.01 and 2.13 Å; nearest metal Zn at 2.76 Å", "moved_from_there_Å": 1.75, "s_electrons_gained_in_r²SCAN": 0.07, "in_the_perfect_film_in_r²SCAN": {"C_Q_MHz": -30.2, "η": 0.87}, "C_Q_MHz": {"r²SCAN": -22.0, "LAK": -22.9, "HSE06": -23.4}, "η": {"r²SCAN": 0.83, "LAK": 0.81, "HSE06": 0.8}}], "other_atoms_within_4_Å": {"columns": "the atom (and its neighbours), its distance from the defect in Å, C_Q in MHz in the perfect film in r²SCAN, the same here in r²SCAN, LAK and HSE06, and η here in r²SCAN", "rows": ["O 82 (InZn2, was InGaZn2) 1.59 -2.74 2.84 -2.73 2.99 0.94", "Zn 42 (4 O) 2.40 33.2 -16.1 -16.3 -16.8 0.95", "In 16 (6 O) 2.53 166 -235 -234 -247 0.31", "Zn 67 (4 O) 2.72 -15.8 13.5 13.7 13.8 0.31", "Zn 53 (4 O, was 5 O) 2.74 6.5 24.0 24.3 24.3 0.80", "O 81 (InGaZn2, was GaZn2) 2.80 4.89 -2.81 -2.69 -2.94 0.93", "In 21 (6 O, was 5 O) 2.87 116 -238 -237 -252 0.94", "Zn 46 (4 O) 2.90 14.6 -9.6 -9.8 -9.9 0.12", "O 72 (In3Ga) 2.97 2.61 3.36 3.21 3.47 0.43", "O 149 (In2GaZn) 3.04 -1.32 -1.86 -1.80 -1.86 0.39", "O 111 (In2Zn2) 3.27 1.11 1.43 1.37 1.45 0.20", "Zn 65 (4 O) 3.30 -33.3 28.4 29.1 28.9 0.74", "O 76 (InZn3) 3.52 -2.94 2.55 2.48 2.65 0.35", "O 141 (InZn3) 3.69 1.79 -2.35 -2.24 -2.47 0.46", "O 96 (In2Zn, was InZn3) 3.82 1.76 4.85 4.48 5.06 0.34", "O 121 (Zn4) 3.86 -2.02 2.96 2.81 3.09 0.80", "O 71 (InGaZn2) 3.93 0.95 1.23 1.16 1.29 0.61", "O 80 (In2Zn) 3.93 5.57 6.31 5.86 6.58 0.43"]}, "run_times": ["r²SCAN ground state, with core levels and field gradients, in VASP, 2 runs (161 to 162 atoms): 639 to 666 s each on 16 vCPUs (AMD EPYC, Intel Xeon).", "LAK ground state, with core levels and field gradients, in VASP (162 atoms): 693 s on 16 vCPUs (AMD EPYC).", "HSE06 ground state, with core levels and field gradients, in VASP (162 atoms): 3,727 s on 16 vCPUs (Intel Xeon)."]}